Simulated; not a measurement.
{"formula": "Pt4Ga3Al", "space_group": "R3", "property": "optical response and colour of a metal", "method": {"name": "r²SCAN", "program": "dft", "known_error": "In our tests on 21 metals, its reflectance near 633 nm missed the measured one by 4 percentage points in the median, but by 19 to 28 in copper, TiN and AuAl₂, and in an earlier test by 38 in VN."}, "notes": ["The spectrum is that of independent particles, without local fields or spin–orbit coupling. The free electrons' damping isn't calculated, but taken as 0.1 eV. The transitions between bands are smeared by 0.1 eV, and their lifetimes, which would smooth peaks and dips, are left out.", "A reflectance is a flat surface's at normal incidence, and the colour is that of its mirror reflection in daylight. They and ε are means over polarisations. The film is free-standing and has that mean ε, and the sunlight is AM1.5G. The sphere is far smaller than the wavelength, and a value for a range is a mean over photon energy. The dip is the lowest clear local minimum from 390 to 750 nm, and its place is only rough.", "The lowest plasmon is taken as the first energy at which ε₁ rises through zero with an ε₂ under 2, or under 5 if that zero is sharp. The strongest peak of energy loss can lie far higher. Over 8 eV ε₁ often grazes zero, so the plasmon can be many eV wide, and another zero could have counted. Its energy hasn't been tested against measurement."], "values": {"unscreened_plasma_energy_of_free_electrons_eV": 3.18, "polarisation_of_plasmon_and_onset": "none, as they are those of the mean ε", "lowest_plasmon_eV": 18.18, "interband_onset_eV": null, "reflectance_percent": {"450 nm": 52, "550 nm": 51, "633 nm": 47, "650 nm": 49}, "permittivity_at_633_nm": {"ε1": 5.9, "ε2": 18}, "dip_in_reflectance": {"wavelength_nm": 620, "reflectance_percent": 47}, "interband_ε2": {"0.5 eV": 9.4, "0.75 eV": 6.2, "1 eV": 33, "1.25 eV": 43, "1.5 eV": 33, "2 eV": 18, "3 eV": 17, "5 eV": 7.9}, "colour_CIELAB": {"L*": 76, "a*": -3, "b*": -2, "C*": 4}, "sunlight_absorbed_by_an_opaque_piece_percent": 46, "daylight_through_a_10_nm_film_percent": 21, "width_of_hyperbolic_range_eV": 0.0, "absorption_of_a_small_sphere_in_water_um2_per_um3": {"400 to 700 nm": 12, "700 to 1350 nm": 3.6}, "mean_interband_ε2_from_800_to_2500_nm": 26}, "structure": {"cell": {"a": 6.944, "c": 8.495}, "sites": [["Pt", "3a", 0, 0, 0], ["Pt", "9b", 0.0354, 0.7676, 0.4661], ["Ga", "9b", 0.1023, 0.3934, 0.902], ["Al", "3a", 0, 0, 0.6933]], "relaxed_in": "r²SCAN", "starting_structure": "a calculated one from the Open Quantum Materials Database"}, "ground_state": {"method": "r²SCAN", "program": "dft", "energy_above_hull_meV_per_atom": 27, "magnetic_order": "none"}, "notes_on_the_results": {"notes": ["The free electrons' plasma energy is 3.18 eV (3.2 across c and 3.1 along c). The mean ε₁ first rises through zero at 0.56 eV, but with an ε₂ of 13 that is too damped to count as a plasmon. The lowest zero that is sharp, or has little loss, is the plasmon at 18.18 eV.", "Up to 8 eV, the mean ε₂ of the transitions between bands has local peaks of 46 at 1.2 eV and 24 at 2.4 eV. It is already over 1 at 0.3 eV, the lowest energy that is looked at, so no onset is given. A clear window, in which it stays under 1 just above the plasmon, is looked for only where the plasmon lies under 5 eV.", "The absorption of a small sphere of it in water has no strong, clear peak between 0.5 and 5 eV, but rises to 53 μm² per μm³ by 5 eV. The sphere's plasmon needs ε₁ near −3.5 and a small ε₂.", "From 2.80 eV to 3.21 eV, ε₁ is negative for one polarisation and positive for another, and that is the widest of several such stretches. But to count as hyperbolic it has to be larger in size than ε₂ in both, and no such range is 0.05 eV wide. Within that stretch it comes nearest at 3.16 eV, where ε is −0.74 + 17i across c and 0.72 + 18i along c."]}, "run_times": {"this_property": ["r²SCAN single point with independent-particle optics (8 atoms, 500 k-points, 116 bands, k·p interpolation between the k-points): 1.8 min on 4 vCPUs (AMD EPYC)."]}}